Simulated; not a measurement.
{"property": "adsorption energy", "adsorbate": "Hf(NMe2)4", "adsorbate_name": "tetrakis(dimethylamido)hafnium", "adsorbate_formula": "C8H24HfN4", "surface": "bare Ru(0001)", "series": ["Adsorption of compounds of Hf on bare Ru(0001), changing the ligands", "Adsorption of the compounds M(NMe2)4 on bare Ru(0001), changing the central atom M", "Adsorption of Hf(NMe2)4 on the close-packed faces of bare metals, changing the metal", "Adsorption of Hf(NMe2)4 on the metals, nitrides and oxides that meet in selective deposition, changing the surface", "Adsorption of Hf(NMe2)4 on Ru(0001), changing how the surface is ended"], "definition": "The energy of the slab with one adsorbate, less those of the relaxed clean slab and the free adsorbate, so that a negative one means binding. It has no zero-point, thermal or spin–orbit term.", "method": "Plane-wave PAW DFT, with a dipole correction and Gaussian smearing of 0.2 eV, extrapolated to none. r²SCAN+rVV10 relaxed the slabs at a cutoff of 570 eV with a shifted 2×2 mesh, and their energies are single points with a shifted 3×3 mesh. rev-vdW-DF2 and vdW-DF2 each relaxed the lowest structure and its references again, with no search of its own (so a looser form may be lower in it) and with the slab scaled to its own lattice, at 510 eV (570 for vdW-DF2). The free adsorbate is in a box, at Γ with 0.01 eV of smearing, relaxed from a conformer that the learned potential OrbMol chose. The DFT code's cutoffs are the middle of a smooth edge, and its single points have its search for lower electronic states. The slab's runs have no spin.", "slab": "The slab was cut from the bulk crystal, with 4 atomic layers. The lowest 2 are held at the bulk's places. Its cell has 64 Ru, and one adsorbate on one side, which is 0.99 per nm².", "search": "The learned potential PET-MAD with D3 and another learned potential proposed poses from 240 starts and 48 further moves. DFT took a few steps in 8 trials, and went on to relax 3. The search was for the whole molecule, and didn't look for its reactions, whose products may lie much lower. Starts were put in contact, so a barrier may lie between the gas and a structure here.", "known_errors": "Against 16 measured energies of NH₃ and small organic molecules on Cu, Ag, Au and Pt, r²SCAN+rVV10 failed our check. It missed them by 0.22 eV on average (31% of their mean), always binding too strongly, and changes between like cases by 0.22 eV (42%). The other methods' errors in the energies were 11% in rev-vdW-DF2, 34% in vdW-DF2 and 55% in RPBE (4 cases). None of those adsorbates had Hf. Against the RPA on its own structures, on Cu, Ru, Mo and TiN, r²SCAN+rVV10 bound molecules more strongly by 0.42 eV on average (44%, in 38 cases), and atoms and radicals by 0.45 eV (12%, in 17). rev-vdW-DF2 did so by 21% and 13%. In 70 random cases, two searches that were at least as thorough as this one differed by over 0.05 eV in five (by up to 1.2 eV, or about 50%), and in a sixth only one of them found a minimum with the molecule whole. So a lower structure is missed in a few per cent or more. In 25 cases, 1.3 to 2 times the area moved the energy by 0.02 eV on average (1%), and 0.19 at most. On ten metallic faces two more held layers moved CO's and O's energies by 0.06 eV on average (2%), and by 0.13 at most.", "adsorption_energy_eV": {"r²SCAN+rVV10": -4.0, "rev-vdW-DF2": -3.34, "vdW-DF2": -1.82}, "agreement": "The 3 functionals agree on the sign. They span 2.18 eV, or 54% of r²SCAN+rVV10's value.", "log10_of_the_desorption_rate_per_s": {"about": "Only an estimate, which takes the binding energy for the barrier. Its prefactor of 1e16 per second is assumed, and could be off by two or three powers of ten. Each 0.1 eV of error in the energy is about another, and r²SCAN+rVV10 mostly binds too strongly, so the true rate is probably higher, and may lie outside the range. A reaction may come first.", "150 °C": {"r²SCAN+rVV10": -32, "range_over_the_functionals": [-32, -6]}, "300 °C": {"r²SCAN+rVV10": -19, "range_over_the_functionals": [-19, 0]}}, "in_r²SCAN+rVV10": {"geometry": {"about": "A bond here is a distance within 0.4 Å of the sum of two covalent radii, or 0.3 Å with H.", "binding": "Its Hf is bonded to 1 Ru of the surface; 3 of its N are each bonded to 1 Ru of the surface.", "bonds_to_the_surface": {"adsorbate Hf (which had bonds to 4 N) to surface Ru": {"ang": [2.85], "bond_index_ICOBI": [0.34]}, "adsorbate N (which had bonds to 2 C and 1 Hf) to surface Ru": {"ang": [2.22, 2.23, 2.24], "bond_index_ICOBI": [0.35, 0.35, 0.34]}}, "height_of_its_lowest_N_over_the_outermost_Ru_ang": 2.31, "its_most_changed_bonds_free_and_adsorbed_ang": {"Hf–N": [[2.034, 2.143], [2.034, 2.136], [2.034, 2.134], [2.035, 2.087]], "C–N": [[1.445, 1.466], [1.445, 1.465], [1.445, 1.46], [1.449, 1.46]], "C–H": [[1.101, 1.119], [1.101, 1.119], [1.101, 1.118], [1.101, 1.118]]}, "largest_move_in_the_slab_but_for_H_ang": {"Ru": 0.19}, "shortest_distance_to_its_periodic_images_ang": 2.83}, "parts_of_the_energy_eV": {"straining_the_slab": 0.52, "straining_the_adsorbate": 1.3, "between_its_periodic_images_without_the_slab": -0.06, "joining_the_two_in_those_shapes": -5.76}, "rVV10's_term_within_the_whole_eV": -1.54, "bader_charges_e": {"net_on_the_adsorbate's_atoms": 0.01, "at_its_closest_bonds_before_and_after": {"adsorbate Hf (which had bonds to 4 N)": [2.4, 2.27], "adsorbate N (which had bonds to 2 C and 1 Hf)": [-1.27, -1.19], "surface Ru": [-0.06, -0.04]}}, "dipole_of_the_free_adsorbate_debye": 0.01, "work_function_clean_and_covered_eV": [5.15, 3.22], "d_band_centre_of_the_clean_site_from_the_fermi_level_eV": {"Ru": -1.59}, "other_relaxed_structures": [{"binding": "Its Hf is bonded to 1 Ru of the surface; 3 of its N are each bonded to 1 Ru of the surface.", "closest_bonds": ["adsorbate Hf (which had bonds to 4 N) to surface Ru, 2.86 Å", "adsorbate N (which had bonds to 2 C and 1 Hf) to surface Ru, 2.23 Å"], "energy_from_the_same_zero_eV": -3.91}], "structure": {"about": "In Å, from the slab's nearest atom, with z along the outward normal.", "cell_ang": [[10.788, 0.0, 0.0], [-5.394, 9.343, 0.0], [0.0, 0.0, 30.0]], "adsorbate": ["Hf -1.36 -3.88 2.52", "C -0.19 -0.96 2.75", "N -1.36 -1.74 2.36", "C -2.54 -0.97 2.76", "H -0.16 0.01 2.21", "H -0.23 -0.69 3.82", "H 0.74 -1.48 2.54", "H -2.50 -0.72 3.83", "H -3.47 -1.49 2.54", "H -2.57 0.01 2.22", "C 1.64 -4.29 2.87", "N 0.46 -4.97 2.34", "C 0.56 -6.37 2.76", "H 2.57 -4.72 2.44", "H 1.65 -3.23 2.60", "H 1.69 -4.39 3.96", "H -0.34 -6.94 2.52", "H 0.78 -6.44 3.83", "H 1.42 -6.87 2.24", "C -1.36 -2.76 5.59", "N -1.36 -3.81 4.60", "C -1.37 -5.09 5.27", "H -1.34 -1.78 5.13", "H -0.48 -2.83 6.26", "H -2.25 -2.81 6.23", "H -1.38 -5.92 4.57", "H -0.49 -5.23 5.92", "H -2.26 -5.21 5.92", "C -3.29 -6.37 2.75", "N -3.18 -4.98 2.34", "C -4.36 -4.29 2.87", "H -2.39 -6.94 2.52", "H -3.51 -6.45 3.83", "H -4.14 -6.87 2.24", "H -4.37 -3.23 2.61", "H -5.29 -4.72 2.45", "H -4.41 -4.39 3.96"], "nearest_atoms_of_the_slab": ["Ru 0.00 0.00 0.00", "Ru -2.80 -4.74 0.16", "Ru 0.08 -4.73 0.16", "Ru -2.72 0.00 0.00", "Ru -1.36 -2.25 0.18", "Ru -4.07 -7.04 0.00", "Ru 1.35 -7.04 0.00", "Ru 2.71 -4.69 -0.01", "Ru -5.43 -4.69 -0.01", "Ru -1.36 -7.06 0.00", "Ru -4.08 -2.34 0.00", "Ru 1.37 -2.34 0.00", "Ru -1.36 2.33 0.00", "Ru -2.69 -9.37 0.00", "Ru -0.03 -9.37 0.00", "Ru 4.03 -2.34 0.00"]}}, "as_the_other_functionals_relaxed_it": {"rev-vdW-DF2": {"lattice_longer_by_percent": 0.5, "bond_from_its_Hf_to_Ru_ang": 2.87}, "vdW-DF2": {"lattice_longer_by_percent": 3.6, "bond_from_its_Hf_to_Ru_ang": 3.02}}, "orbital_levels_from_the_vacuum_eV": {"about": "An empty level within 1.2 eV of the vacuum is left out.", "r²SCAN+rVV10": {"free_adsorbate": {"highest_filled": -4.74}}}, "runs_below": "They are those on the slab with its adsorbate, and any that ran out of memory. The references' had like inputs, and are left out with their warnings. The first steps were stopped after six on purpose, which the DFT code can call a failure.", "run_times": ["run in the DFT code that needed more memory, 2 runs: 73 to 447 s each on 8 vCPUs (AMD EPYC).", "relaxations with a learned potential, and not DFT (101 atoms): 57 s on one shared H100.", "search for poses with the learned potential PET-MAD-S 1.6.0 and D3 (101 atoms): 1,550 s on 16 vCPUs (AMD EPYC).", "r²SCAN+rVV10 first steps from several poses in the DFT code, 2 runs (101 atoms): 757 to 945 s each on 8 vCPUs (AMD EPYC).", "r²SCAN+rVV10 relaxation, 3 runs (101 atoms): 75 to 813 s each on 8 vCPUs (AMD EPYC).", "r²SCAN+rVV10 single point (101 atoms): 360 s on 16 vCPUs (AMD EPYC).", "r²SCAN+rVV10 single point (101 atoms): 501 s on 8 vCPUs (AMD EPYC).", "rev-vdW-DF2 relaxation (101 atoms): 189 s on 8 vCPUs (Intel Xeon).", "rev-vdW-DF2 single point (101 atoms): 103 s on 8 vCPUs (AMD EPYC).", "vdW-DF2 relaxation (101 atoms): 371 s on 8 vCPUs (AMD EPYC).", "vdW-DF2 single point (101 atoms): 117 s on 16 vCPUs (AMD EPYC)."]}